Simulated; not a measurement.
{"formula": "Y2ZnSe4", "space_group": "Fd-3m", "property": "point defect", "of": {"defect": "Y on Zn's site"}, "method": {"name": "DD-RSH-CAM supercell at one k-point, with the atoms held where r²SCAN+rVV10 left them after a search in PBEsol, and corrected for its size", "program": "VASP 6.6.1, with our DFT code for the band gap and the permittivities, and pydefect 0.10.1 for the correction"}, "notes": ["Charges from +1 to −1 were calculated, in a supercell of 56 atoms whose images lie 11.4 Å apart. There, at one mean-value k-point, away from Γ, VASP relaxed ten defect structures with PBEsol, and then, with r²SCAN+rVV10, the best at each charge that the defect held. A relaxation stops, often at its first step in the second functional, once it is predicted to gain under 4 meV more in the first or 8 meV in the second, and that gain is counted. One that runs out of steps may have up to 50 meV left. The size correction (after Kumagai and Oba) uses a static permittivity of 14.6.", "Only the nearest neighbours are listed, so longer bonds may be left out.", "A shallow level's depth isn't the hybrid's own, since the model takes its mass and permittivity from the study in r²SCAN.", "The remaining notes are on the crystal's structure and ground state.", "A real form can lie above another if it is made at high pressure or temperature. DFT can also misrank two forms, as r²SCAN puts rutile above anatase, and hcp Co above bcc."], "caution": "Some of these results are doubtful; see the notes after them.", "values": {"host_band_gap_eV": 1.43, "stable_charges": [1, 0], "transition_levels": [{"charges": "+1/0", "above_valence_band_eV": 1.42, "below_conduction_band_eV": 0.01, "kind": "shallow donor"}]}, "structure": {"origin_choice": 2, "cell": {"a": 11.412}, "sites": [["Y", "16c", 0, 0, 0], ["Zn", "8b", 0.375, 0.375, 0.375], ["Se", "32e", 0.2492, 0.2492, 0.2492]], "relaxed_in": "r²SCAN+rVV10", "starting_structure": "a calculated one from the Materials Project"}, "ground_state": {"method": "r²SCAN+rVV10", "program": "our DFT code", "energy_above_hull_meV_per_atom": 47, "magnetic_order": "none"}, "notes_on_the_results": {"notes": ["VASP then ran DD-RSH-CAM on two of the defect's structures and on the perfect cell, with the atoms held. Those are the states that were stable in r²SCAN or might become so, and the hybrid hasn't tested any other charge. The valence-band top is the perfect cell's highest level, moved by r²SCAN's step from its k-point to the true top, and the gap of 1.4 eV is DD-RSH-CAM's by our DFT code. DD-RSH-CAM's share of exact exchange falls from 100% at short range to 15% at long range, which is the inverse of the crystal's electronic permittivity, and is half way between at 0.4 Å.", "As the Fermi level rises through the gap, the defect's charge goes from +1 to 0. (+1/0) is shallow: no deeper state of its electron was found, and a hydrogen-like model with a calculated band mass of 0.22 free-electron masses binds it by roughly 0.014 eV. No negative state was found to be stable in the gap.", "Counting from the valence-band top, the study from r²SCAN+rVV10's energies, in HSE06's gap of 1.1 eV, has (+1/0) shallow, about 0.014 eV from the conduction-band bottom by a hydrogen-like model.", "At a charge of +1, it has 4 Se at 2.67 Å, where Zn had 4 Se at 2.49 Å.", "In DD-RSH-CAM some of the charge is in a band at a charge of 0, so that state is left out.", "At a charge of −1 the extra electrons spread widely from each of the search's usual starting structures that settled in PBEsol, whose conduction band lies too low. So four distorted starting structures were relaxed again at a k-point where that band lies 0.90 eV higher. None gave a settled structure with those electrons localised in the gap. A DX centre isn't ruled out.", "These further numbers aren't settled. A state at a charge of 0 isn't counted, since some of the charge is in a band. If it is counted, then by DD-RSH-CAM's own states, at +1 and 0, (+1/0) lies 0.48 eV inside the conduction band. The energy of so spread an electron depends on the cell. At its one k-point, the perfect crystal's lowest empty level lies 0.75 eV above the conduction-band bottom, and the electron gains up to 0.23 eV by exchange with itself.", "The remaining notes are on the crystal's structure and ground state.", "Another structure of this formula, one built by analogy with a form of Y₂ZnS₄, in space group Pnma, lies 24 meV per atom below the crystal.", "At its size, the gap in r²SCAN+rVV10 is typically 20 to 40% too narrow, by our tests, and can be under half the real one."], "on_the_method": {"known_error": "This sort of defect wasn't checked systematically, but donors' levels deeper than 0.1 eV were 0.4 eV from measured ones on average, and anion vacancies' 0.2 eV."}}, "run_times": {"this_property": ["Our DFT code, r²SCAN DFPT permittivity and Born charges with their ground state (14 atoms, 5×5×5 k-mesh, 7×7×7 k-mesh for the density and further k-points of its own for the field's response): 88 s on 16 vCPUs (AMD EPYC).", "Our DFT code, RPA@r²SCAN dielectric matrix at one q-point with its ground state (14 atoms, 1 k-point, 1,550 empty bands, 150 eV screening cutoff): 30 s on 16 vCPUs (Intel Xeon).", "Our DFT code, DD-RSH-CAM single point (14 atoms, 4×4×4 k-mesh): 82 s on 16 vCPUs (Intel Xeon).", "Our DFT code, r²SCAN single point, 2 runs (14 atoms): 7 s (3×3×3 k-mesh) and 12 s (5×5×5 k-mesh) on 4 vCPUs (AMD EPYC).", "Our DFT code, r²SCAN single point with band energies, 2 runs (14 atoms, 4×4×4 k-mesh): 11 s (bands at 2 k-points) and 21 s (bands at 32 k-points) on 4 vCPUs (AMD EPYC).", "Our DFT code, HSE06 single point (14 atoms, 4×4×4 k-mesh): 40 s on 16 vCPUs (Intel Xeon).", "Our DFT code, r²SCAN single point with band energies (14 atoms, 4×4×4 k-mesh, bands at 4 k-points): 13 s on 4 vCPUs (Intel Xeon).", "Our DFT code, r²SCAN DFPT Γ-point phonons, permittivity and Born charges with their ground state (14 atoms, 5×5×5 k-mesh, 7×7×7 k-mesh for the density and further k-points of its own for the field's response): 74 s on 16 vCPUs (AMD EPYC).", "pydefect, finite-size charge corrections, 10 runs: 2 to 3 s each on 4 vCPUs (Intel Xeon), summing to 22 s.", "Its runs, timed or not, include those on the perfect crystal, and the semilocal search for the defect's structures."]}}